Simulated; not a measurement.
{"formula": "Fe2Pd3Au", "space_group": "P4/mmm", "property": "magnetic moments under pressure", "method": {"name": "r²SCAN, from cells of slightly less and more volume with the shape and atoms relaxed, at 0 K", "program": "dft", "known_error": "In our tests of r²SCAN on three strongly magnetic metals, the net moment's fall with pressure was within 12% of the measured one in two of them, but three times too small in YFe₂, and in 29 crystals whose d ln m/d ln V was 1 or more, another meta-GGA found no magnetic order in half, and typically differed by a factor of two in the rest."}, "notes": ["The values leave out spin–orbit coupling.", "The remaining notes are on the crystal's structure and ground state.", "r²SCAN puts the magnetic metals Cr, Fe and Co too low in energy beside many of their compounds, so one that has been made can seem unstable, most of all where that element is among its competing phases.", "r²SCAN can give a metal moments that are too large, or that the real one lacks, and can choose the wrong order."], "structure": {"cell": {"a": 2.763, "c": 11.444}, "sites": [["Fe", "2g", 0, 0, 0.1596], ["Pd", "1c", 0.5, 0.5, 0], ["Pd", "2h", 0.5, 0.5, 0.3135], ["Au", "1b", 0, 0, 0.5]], "relaxed_in": "r²SCAN", "starting_structure": "a calculated one from the Alexandria database"}, "values": {"log_moment_slope_with_log_volume": 0.31, "hydrostatic_bulk_modulus_GPa": 172}, "ground_state": {"method": "r²SCAN", "program": "dft", "energy_above_hull_meV_per_atom": 18, "magnetic_order": "ferromagnetic"}, "notes_on_the_results": {"notes": ["With 2% less and more volume (steps of 0.02 in ln V), and the shape and atoms relaxed, in the same magnetic order, the pressure changes by +3.61 and −3.25 GPa, which is a bulk modulus of 172 GPa. Each 1% of volume changes a by 0.36% and c by 0.28%.", "The integral of the spin density's size, which is 1.35 μB per atom, changes by −0.65% when squeezed and by +0.60% when stretched, so d ln m/d ln V is 0.31. The net moment changes by −0.049 and +0.045 μB per formula unit."]}, "run_times": {"this_property": ["r²SCAN relaxation in a fixed cell, 7 runs (6 atoms, 972 k-points, spin-polarised): from 10 s (3 steps) to 17 s (1 step) on 16 vCPUs, summing to 1.7 min."]}}